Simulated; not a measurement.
{"formula": "K2CuPu3O12", "space_group": "P-1", "property": "Bader charges", "method": {"name": "r²SCAN+U (U = 1 eV on Pu), with Bader's analysis of the density", "program": "our DFT code", "known_error": "In our tests on over 100 crystals, our DFT code's and VASP's mean charges of an element differed by 0.01 e in the median, and by about 0.3 e at most, in perchlorates, where our DFT code's match a calculation with all the electrons."}, "notes": ["Sites are numbered by element in the order of the structure's list, and are given only where an element's atoms differ by 0.05 e or more.", "A Bader charge is not an oxidation state: in a salt it's usually smaller, and in an alloy it also counts how the atoms share the space.", "Our own script averages the atoms' charges, and gives any maximum of the density on a bond between two like atoms of a non-metal or metalloid to those atoms.", "The values leave out spin–orbit coupling.", "The remaining notes are on the crystal's structure and ground state.", "r²SCAN+U can choose the wrong magnetic order, or give one to a crystal that really has none.", "With a U, an order of the f orbitals can distort a crystal far more than it really does."], "caution": "The crystal's structure or ground state is in some doubt; see the notes after the results.", "values": {"mean_charges_e": {"K": 0.9, "Cu": 1.27, "Pu": 2.76, "O": -0.94}, "charges_of_unlike_sites_e": {"Pu1": 2.79, "Pu2": 2.7, "Pu3": 2.77, "O1": -1.03, "O2": -0.91, "O3": -1.08, "O4": -0.8, "O5": -1.01, "O6": -0.83}, "mean_basin_volumes_Å3": {"K": 21.0, "Cu": 10.1, "Pu": 13.6, "O": 14.9}}, "structure": {"cell": {"a": 6.629, "b": 7.165, "c": 7.182, "alpha": 63.42, "beta": 70, "gamma": 65.94}, "sites": [["K", "2i", 0.3679, 0.4006, 0.3484], ["Cu", "1a", 0, 0, 0], ["Pu", "1b", 0, 0, 0.5], ["Pu", "1c", 0, 0.5, 0], ["Pu", "1d", 0.5, 0, 0], ["O", "2i", 0.0689, 0.6558, 0.6665], ["O", "2i", 0.0949, 0.6956, 0.0307], ["O", "2i", 0.1681, 0.9289, 0.2061], ["O", "2i", 0.2608, 0.9829, 0.5305], ["O", "2i", 0.3664, 0.3005, 0.0143], ["O", "2i", 0.3705, 0.1081, 0.7773]], "relaxed_in": "r²SCAN+U (U = 1 eV on Pu)", "starting_structure": "a calculated one from the Alexandria database"}, "ground_state": {"method": "r²SCAN+U", "program": "our DFT code", "energy_above_hull_meV_per_atom": 108, "magnetic_order": "ferromagnetic", "kind_of_order_is_decided_in_this_method": false}, "notes_on_the_results": {"notes": ["The remaining notes are on the crystal's structure and ground state.", "The crystal's relaxation began in space group R-3m with 18 atoms in the primitive cell, and didn't keep that symmetry.", "The ground state's moments on plutonium are the spins alone, without the orbital moments that spin–orbit coupling brings. The real moments on plutonium, and their order, may be quite different, or they may vanish.", "The magnetic order is undecided, since the lowest states are too close to rank with confidence.", "The gap depends on the order: in r²SCAN+U and on the same k-points, another state, with opposed spins and no net moment, has a gap that is 0.10 eV wider.", "The crystal has moments on Cu, which has no U, and in our tests on such compounds the gap in r²SCAN+U was typically a third of HSE06's."]}, "run_times": {"this_property": ["Our DFT code, r²SCAN+U single point with Bader charges (18 atoms, 180 k-points, spin-polarised): 75 s on 16 vCPUs (AMD EPYC)."]}}